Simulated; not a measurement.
{"conductor": "Co (hcp)", "space_group": "P6_3/mmc (194)", "shape": "a free-standing (11-20) film", "atoms_in_the_bare_cut's_repeat": "Co12", "nominal_thickness_nm_at_PBEsol's_lattice": 0.74, "series": ["The (11-20) films of Co (hcp)", "Conductors' bare films of about 0.7 nm in thickness"], "about": "The ballistic conductance counts the channels that are open along the current, with the atoms at rest. It's the most that this perfect periodic structure could pass, with ideal contacts, and isn't a resistivity: a real line conducts far less once it's longer than a mean free path, and roughness can scatter its surface's states most.", "method": "Plane-wave PAW DFT in VASP, in PBEsol, r²SCAN and RPBE, at 450 eV, with the datasets Co, about 15 Å of vacuum and no dipole correction. The structure is PBEsol's, and in r²SCAN and RPBE it's scaled evenly to that method's own bulk volume, without being relaxed again. The self-consistent run, which gives the work function, has a Gaussian smearing of 0.06 eV, and k-points that span 60 Å or more. In its fixed potential we took the bands and their slopes at 1188 k-points in PBEsol, on a mesh that is 3 times as fine near the Fermi level. Our own script then continued each level linearly across its cell of that mesh, found the chemical potential at 300 K, and averaged the number of open channels over the electrons' energies. The bulk's values are calculated likewise, along the same direction. The nominal thickness is that of a layer that holds the conductor's atoms at the bulk's mean volume for an atom. The excess energy is at 0 K, over as much of the bulk crystal as its atoms make. 1 fΩ m² is 10⁻¹⁵ Ω m², and one quantum is 77.5 µS.", "structure_found_by": "It's a flat cut through the crystal. It keeps PBEsol's bulk lattice along its plane, in the shortest repeat. PBEsol relaxed all its atoms, both as cut and from a shaken start with no symmetry. The shaken one ended no lower, to within 5 meV, so PBEsol then relaxed the other. Longer repeats and other packings weren't searched, so it needn't be the lowest form, and a real film might reconstruct or break up. PBEsol's relaxation has 0.1 eV of smearing, and k-points that span 40 Å or more. With those it also tried a start with parallel moments and one with mixed signs. As in the bulk, it was relaxed with moments, and the lowest state was kept. The other methods start from its moments. Each method's final run also started from larger moments, whose state is taken, with no further relaxation, if it's over 3 meV lower. Another magnetic order may be lower still.", "tests": "Our sums gave free electrons' exact conductance within 1% in one, two and three dimensions, but they can miscount at a node or a small gap, usually upwards, unless the mesh there is very fine. Several metals' bulk conductances are within about 1% of those that a second code, our DFT code, gave by another method, and CoSi's and CuAl2's within 3%. A finer mesh moved most tested bulks' by at most about 1%. In seven films, of Cu, Ru, Mo, NiAl, MoP, CoSi and NbAs, a cutoff of 600 eV, 5 Å more vacuum, denser k-points or a finer mesh for the bands moved r²SCAN's conductance by at most 1.1%, its excess energy by 0.4% and its work function by 0.03 eV (0.7%). ", "lab_check": "The conductance hasn't been checked against measurements. The work functions missed our check, on 24 clean faces of ten elements, in films of 1.5 nm or more, against Derry, Kern and Worth's recommended values (as arXiv:1902.07811 quotes them). On average r²SCAN's were 0.28 eV (5.9%) off, PBEsol's 0.20 eV (4.2%) and RPBE's 0.41 eV (8.7%), mostly too low, where our mark was 5%. Their changes between faces were 38 to 43% off, against a mark of 35%, though about 89% had the right sign.", "results": {"PBEsol": {"ballistic_conductance_along": {"[0001]": {"in_quanta_of_2e2_over_h_per_nm_of_width": 9.28, "per_area_of_the_cross_section_per_fOhm_m2": 0.977, "the_bulk's_per_fOhm_m2": 1.39, "over_the_bulk's": 0.704, "quanta_with_the_chemical_potential_shifted_by_eV": {"-0.2": 9.86, "-0.1": 9.24, "+0.1": 10.3, "+0.2": 11.9}, "percent_in_the_up_spin": 47, "conductivity_over_the_bulk's_if_all_states_had_one_lifetime": 0.772}, "[1-100]": {"in_quanta_of_2e2_over_h_per_nm_of_width": 7.84, "per_area_of_the_cross_section_per_fOhm_m2": 0.825, "the_bulk's_per_fOhm_m2": 1.09, "over_the_bulk's": 0.759, "quanta_with_the_chemical_potential_shifted_by_eV": {"-0.2": 7.45, "-0.1": 7.13, "+0.1": 8.21, "+0.2": 8.82}, "percent_in_the_up_spin": 58, "conductivity_over_the_bulk's_if_all_states_had_one_lifetime": 0.86}}, "density_of_states_at_the_chemical_potential_per_eV_and_atom_of_the_conductor": 0.911, "the_bulk's_density_of_states": 0.832, "work_function_eV": 4.45, "excess_energy_eV_per_atom": 0.517, "excess_energy_per_nominal_surface_J_m2": 2.95, "moments_in_the_atoms'_spheres_muB": {"least": 1.58, "most": 1.86, "sum": 20.2}}, "r²SCAN": {"lengths_scaled_by": 1.0093, "ballistic_conductance_along": {"[0001]": {"in_quanta_of_2e2_over_h_per_nm_of_width": 10.4, "per_area_of_the_cross_section_per_fOhm_m2": 1.09, "the_bulk's_per_fOhm_m2": 1.37, "over_the_bulk's": 0.795, "quanta_with_the_chemical_potential_shifted_by_eV": {"-0.2": 8.98, "-0.1": 10.1, "+0.1": 10.7, "+0.2": 11.0}, "percent_in_the_up_spin": 51, "conductivity_over_the_bulk's_if_all_states_had_one_lifetime": 0.911}, "[1-100]": {"in_quanta_of_2e2_over_h_per_nm_of_width": 8.57, "per_area_of_the_cross_section_per_fOhm_m2": 0.894, "the_bulk's_per_fOhm_m2": 1.03, "over_the_bulk's": 0.869, "quanta_with_the_chemical_potential_shifted_by_eV": {"-0.2": 8.03, "-0.1": 8.46, "+0.1": 9.23, "+0.2": 9.72}, "percent_in_the_up_spin": 58, "conductivity_over_the_bulk's_if_all_states_had_one_lifetime": 0.87}}, "density_of_states_at_the_chemical_potential_per_eV_and_atom_of_the_conductor": 0.808, "the_bulk's_density_of_states": 0.786, "work_function_eV": 4.45, "excess_energy_eV_per_atom": 0.437, "excess_energy_per_nominal_surface_J_m2": 2.45, "moments_in_the_atoms'_spheres_muB": {"least": 1.79, "most": 2.03, "sum": 22.68}}, "RPBE": {"lengths_scaled_by": 1.0247, "ballistic_conductance_along": {"[0001]": {"in_quanta_of_2e2_over_h_per_nm_of_width": 9.46, "per_area_of_the_cross_section_per_fOhm_m2": 0.972, "the_bulk's_per_fOhm_m2": 1.34, "over_the_bulk's": 0.728, "quanta_with_the_chemical_potential_shifted_by_eV": {"-0.2": 9.19, "-0.1": 9.51, "+0.1": 9.95, "+0.2": 11.7}, "percent_in_the_up_spin": 50, "conductivity_over_the_bulk's_if_all_states_had_one_lifetime": 0.84}, "[1-100]": {"in_quanta_of_2e2_over_h_per_nm_of_width": 7.78, "per_area_of_the_cross_section_per_fOhm_m2": 0.799, "the_bulk's_per_fOhm_m2": 1.04, "over_the_bulk's": 0.772, "quanta_with_the_chemical_potential_shifted_by_eV": {"-0.2": 7.83, "-0.1": 7.37, "+0.1": 8.07, "+0.2": 8.66}, "percent_in_the_up_spin": 60, "conductivity_over_the_bulk's_if_all_states_had_one_lifetime": 0.855}}, "density_of_states_at_the_chemical_potential_per_eV_and_atom_of_the_conductor": 0.878, "the_bulk's_density_of_states": 0.903, "work_function_eV": 4.17, "excess_energy_eV_per_atom": 0.403, "excess_energy_per_nominal_surface_J_m2": 2.19, "moments_in_the_atoms'_spheres_muB": {"least": 1.66, "most": 1.91, "sum": 21.08}}}, "agreement_on_the_conductance_per_area": {"[0001]": {"range_across_methods_as_percent_of_their_mean": 11, "it_is": "below the bulk's in every method"}, "[1-100]": {"range_across_methods_as_percent_of_their_mean": 11, "it_is": "below the bulk's in every method"}}, "inside_the_film": {"about": "In PBEsol. The shares of the conductance along [0001] weigh each state by its projections on the atoms' spheres, which favour d orbitals.", "layers": 6, "spacings_of_the_top_layers_in_the_bulk_and_here_A": [[1.227, 1.093], [1.227, 1.269], [1.227, 1.219]], "percent_of_the_conductance_by_layer_from_the_top": [["Co2", 15.7], ["Co2", 16.0], ["Co2", 18.2], ["Co2", 18.2], ["Co2", 16.0], ["Co2", 15.7]]}, "structure_in_PBEsol": {"repeat_A": [[3.9624, 0.0, 0.0], [0.0, 4.2505, 0.0]], "currents'_directions": {"[0001]": [1.0, 0.0, 0.0], "[1-100]": [0.0, 1.0, 0.0]}, "atoms_A": [["Co", 2.972, 2.795, 7.578], ["Co", 0.991, 1.456, 7.578], ["Co", 2.972, 0.699, 8.671], ["Co", 0.991, -0.699, 8.671], ["Co", 2.972, 2.832, 9.941], ["Co", 0.991, 1.418, 9.941], ["Co", 2.972, 0.707, 11.159], ["Co", 0.991, -0.707, 11.159], ["Co", 2.972, 2.824, 12.429], ["Co", 0.991, 1.426, 12.429], ["Co", 2.972, 0.669, 13.522], ["Co", 0.991, -0.669, 13.522]], "their_moments_muB": [1.86, 1.86, 1.58, 1.58, 1.61, 1.61, 1.61, 1.61, 1.58, 1.58, 1.86, 1.86]}, "run_times": ["PBEsol relaxation of a bulk crystal, in VASP, 2 runs (2 atoms): 19 to 57 s each on 16 vCPUs (AMD EPYC).", "PBEsol bands of a bulk crystal, in VASP (2 atoms): 169 s on 16 vCPUs (AMD EPYC).", "r²SCAN relaxation of a bulk crystal, in VASP, 2 runs (2 atoms): 47 to 175 s each on 16 vCPUs (AMD EPYC).", "r²SCAN bands of a bulk crystal, in VASP (2 atoms): 511 s on 16 vCPUs (AMD EPYC).", "RPBE relaxation of a bulk crystal, in VASP, 2 runs (2 atoms): 31 to 58 s each on 16 vCPUs (AMD EPYC).", "RPBE bands of a bulk crystal, in VASP (2 atoms): 154 s on 16 vCPUs (AMD EPYC).", "PBEsol relaxation of a film, in VASP, 3 runs (12 atoms): 322 to 914 s each on 16 vCPUs (AMD EPYC, Intel Xeon).", "PBEsol single point of a film, in VASP, 3 runs (12 atoms): 307 to 510 s each on 16 vCPUs (AMD EPYC, Intel Xeon).", "PBEsol bands of a film, in VASP (12 atoms): 5,296 s on 16 vCPUs (AMD EPYC).", "PBEsol single point of a bulk crystal, in VASP (2 atoms): 361 s on 16 vCPUs (AMD EPYC).", "r²SCAN bands of a film, in VASP (12 atoms): 25,393 s on 16 vCPUs (Intel Xeon).", "r²SCAN single point of a film, in VASP (12 atoms): 3,482 s on 16 vCPUs (Intel Xeon).", "r²SCAN single point of a bulk crystal, in VASP (2 atoms): 728 s on 16 vCPUs (AMD EPYC).", "RPBE bands of a film, in VASP (12 atoms): 7,407 s on 16 vCPUs (AMD EPYC).", "RPBE single point of a film, in VASP (12 atoms): 798 s on 16 vCPUs (AMD EPYC).", "RPBE single point of a bulk crystal, in VASP (2 atoms): 201 s on 16 vCPUs (Intel Xeon)."]}